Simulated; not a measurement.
{"formula": "ScTi2Ru", "space_group": "Immm", "property": "Bader charges", "method": {"name": "r²SCAN, with Bader's analysis of the density", "program": "our DFT code", "known_error": "In our tests on over 100 crystals, our DFT code's and VASP's mean charges of an element differed by 0.01 e in the median, and by about 0.3 e at most, in perchlorates, where our DFT code's match a calculation with all the electrons."}, "notes": ["A Bader charge is not an oxidation state: in a salt it's usually smaller, and in an alloy it also counts how the atoms share the space.", "Our own script averages the atoms' charges, and gives any maximum of the density on a bond between two like atoms of a non-metal or metalloid to those atoms.", "Electrons between the atoms, as in an electride, count as an atom's unless the density has a maximum there."], "values": {"mean_charges_e": {"Sc": 1.4, "Ti": 0.53, "Ru": -2.45}, "mean_basin_volumes_Å3": {"Sc": 11.3, "Ti": 15.2, "Ru": 27.2}}, "structure": {"cell": {"a": 3.153, "b": 4.652, "c": 9.393}, "sites": [["Sc", "2a", 0, 0, 0], ["Ti", "4j", 0.5, 0, 0.2852], ["Ru", "2c", 0.5, 0.5, 0]], "relaxed_in": "r²SCAN", "starting_structure": "a calculated one from the Alexandria database"}, "ground_state": {"method": "r²SCAN", "program": "our DFT code", "energy_above_hull_meV_per_atom": 37, "magnetic_order": "none"}, "run_times": {"this_property": ["Our DFT code, r²SCAN single point with Bader charges (4 atoms, 3,000 k-points): 24 s on 4 vCPUs (AMD EPYC)."]}}